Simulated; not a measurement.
{"formula": "MgZn2", "space_group": "Fd-3m", "property": "optical response and colour of a metal", "method": {"name": "r²SCAN", "program": "dft", "known_error": "In our tests on 21 metals, its reflectance near 633 nm missed the measured one by 4 percentage points in the median, but by 19 to 28 in copper, TiN and AuAl₂, and in an earlier test by 38 in VN."}, "notes": ["The spectrum is that of independent particles, without local fields or spin–orbit coupling. The free electrons' damping isn't calculated, but taken as 0.1 eV. The transitions between bands are smeared by 0.1 eV, and their lifetimes, which would smooth peaks and dips, are left out.", "A reflectance is a flat surface's at normal incidence, and the colour is that of its mirror reflection in daylight. They and ε are means over polarisations. The film is free-standing and has that mean ε, and the sunlight is AM1.5G. The sphere is far smaller than the wavelength, and a value for a range is a mean over photon energy.", "The lowest plasmon is taken as the first energy at which ε₁ rises through zero with an ε₂ under 2, or under 5 if that zero is sharp. The strongest peak of energy loss can lie far higher. Over 8 eV ε₁ often grazes zero, so the plasmon can be many eV wide, and another zero could have counted. Its energy hasn't been tested against measurement."], "caution": "The crystal's structure or ground state is in some doubt; see the notes after the results.", "values": {"unscreened_plasma_energy_of_free_electrons_eV": 6.33, "lowest_plasmon_eV": 11.99, "interband_onset_eV": null, "reflectance_percent": {"450 nm": 82, "550 nm": 81, "633 nm": 77, "650 nm": 76}, "permittivity_at_633_nm": {"ε1": -27, "ε2": 43}, "interband_ε2": {"0.5 eV": 51, "0.75 eV": 99, "1 eV": 86, "1.25 eV": 53, "1.5 eV": 53, "2 eV": 42, "3 eV": 9.5, "5 eV": 1.8}, "plasmonic_quality_−ε1/ε2_at_633_nm": 0.62, "colour_CIELAB": {"L*": 92, "a*": -1, "b*": -1, "C*": 2}, "sunlight_absorbed_by_an_opaque_piece_percent": 22, "daylight_through_a_10_nm_film_percent": 9, "absorption_of_a_small_sphere_in_water_um2_per_um3": {"400 to 700 nm": 5.8, "700 to 1350 nm": 2.2}, "mean_interband_ε2_from_800_to_2500_nm": 72}, "structure": {"origin_choice": 2, "cell": {"a": 7.282}, "sites": [["Mg", "8a", 0.125, 0.125, 0.125], ["Zn", "16d", 0.5, 0.5, 0.5]], "relaxed_in": "r²SCAN", "starting_structure": "a calculated one from the Materials Project"}, "ground_state": {"method": "r²SCAN", "program": "dft", "energy_above_hull_meV_per_atom": 10, "magnetic_order": "none"}, "notes_on_the_results": {"notes": ["The mean ε₁ first rises through zero at 0.66 eV, but with an ε₂ of 81 that is too damped to count as a plasmon. The lowest zero that is sharp, or has little loss, is the plasmon at 11.99 eV.", "Up to 8 eV, the mean ε₂ of the transitions between bands has a local peak of 122 at 0.8 eV. It is already over 1 at 0.3 eV, the lowest energy that is looked at, so no onset is given. A clear window, in which it stays under 1 just above the plasmon, is looked for only where the plasmon lies under 5 eV.", "The absorption of a small sphere of it in water has no strong, clear peak between 0.5 and 5 eV, but rises to 94 μm² per μm³ by 5 eV. The sphere's plasmon needs ε₁ near −3.5 and a small ε₂.", "The remaining notes are on the crystal's structure and ground state.", "The crystal lies 10 meV per atom above another structure of this formula, one from the Materials Project in space group P6_3/mmc."]}, "run_times": {"this_property": ["r²SCAN single point with independent-particle optics (6 atoms, 9×9×9 k-mesh, 66 bands, k·p interpolation between the k-points): 39 s on 4 vCPUs (AMD EPYC)."]}}